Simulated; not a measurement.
{"formula": "MnGeF6", "space_group": "P2_1/c", "property": "altermagnetism and spin splitting", "method": {"name": "r²SCAN+U (U = 1.7 eV on Mn)", "program": "dft", "known_error": "Its classing of a given order agreed with a second analysis for all 137 antiferromagnets in our tests, and r²SCAN overstated the largest splitting by 40% in the one metal that we set against photoemission (Yang et al., arXiv:2405.12575)."}, "notes": ["These values belong to the calculated collinear order, which may well not be the real one, and another order would have others.", "The remaining notes are on the crystal's structure and ground state.", "In our tests on five chlorides and bromides, the gap in r²SCAN with a U was up to 1.5 eV too narrow. We have tested no fluoride, whose gap may be several eV too narrow.", "r²SCAN+U can choose the wrong magnetic order, or give one to a crystal that really has none."], "caution": "Some of these results are doubtful; see the notes after them.", "values": {"is_altermagnet": true, "largest_spin_moment_within_a_sphere_μB": 4.29, "wave_type": "d", "mean_splitting_in_the_top_1_eV_of_filled_states_eV": 0.001, "mean_splitting_in_the_bottom_1_eV_of_empty_states_eV": 0.002, "largest_splitting_in_those_filled_states_eV": 0.01, "is_clearly_below_other_sorts_of_order": false, "best_other_order_less_best_altermagnet_meV_per_magnetic_atom": 0.0}, "structure": {"cell": {"a": 5.173, "b": 5.417, "c": 9.096, "beta": 124.39}, "sites": [["Mn", "2a", 0, 0, 0], ["Ge", "2d", 0.5, 0, 0.5], ["F", "4e", 0.163, 0.1773, 0.4468], ["F", "4e", 0.2771, 0.7197, 0.4477], ["F", "4e", 0.3791, 0.0229, 0.2718]], "relaxed_in": "r²SCAN+U (U = 1.7 eV on Mn)", "starting_structure": "a calculated one from the Alexandria database"}, "ground_state": {"method": "r²SCAN+U", "program": "dft", "energy_above_hull_meV_per_atom": 0, "magnetic_order": "antiferromagnetic"}, "notes_on_the_results": {"notes": ["In the calculated order, spins are parallel out to 5.17 Å, and opposed in all of the Mn–Mn pairs at 5.29 Å and in all at 5.31 Å. The real crystal's pattern can be another.", "It is an altermagnet, of d-wave type. No translation or inversion takes one spin's atoms to the other's, but a twofold screw rotation does. So the two spins' bands are split, with a sign that changes across two surfaces through Γ. Of the orders that were searched, the best that isn't an altermagnet lies within 0.5 meV per Mn of it, which is too close to rank. That compares the best order of each sort on the structure and k-points of the search's rougher runs, and so leaves out what each gains by relaxing. An order that alternates from cell to cell is no altermagnet. For each of the 7 distinct ways to double the cell, the one that is most like this order was also run, with no atom moved from this order's own relaxed structure. The lowest of those, which alternates across the (1 1 −1) planes, lies within 0.5 meV per Mn of it, which is too close to rank. The energy that is given for the best other order counts the lowest of the doubled cells too.", "The splittings leave out spin–orbit coupling, and are between each band and the same band of the other spin at its k-point. A mean splitting is over a mesh of 1,009 k-points that is skewed to keep off the planes where symmetry allows no splitting. The largest splitting found in the top 1 eV of the filled states is 0.010 eV, between −0.20 and −0.19 eV from the valence top, at a point near k = (0.16, 0.31, −0.06). Bands are paired in order of energy, which understates a splitting where they cross. Here k is in the reciprocal axes of the conventional cell."]}, "run_times": {"this_property": ["r²SCAN+U single point with band energies, 2 runs (16 atoms, 200 k-points, bands at 252 k-points, spin-polarised): 24 to 35 s each on 16 vCPUs.", "r²SCAN+U single point, 8 runs (spin-polarised): from 10 s to 28 s (both of those: 32 atoms, 48 k-points) on 16 vCPUs, summing to 2.5 min.", "Together these used 57 vCPU-minutes."]}}